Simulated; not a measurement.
{"material": "In₀.₂₅Ga₀.₇₅N/In₀.₂₅Al₀.₇₅N on In₀.₃₁₂₅Ga₀.₆₈₇₅N(0001)", "family": "junctions of wurtzite nitrides and oxides", "design": {"substrate": "In0.3125Ga0.6875N", "face": "0001", "first": "In0.25Ga0.75N", "second": "In0.25Al0.75N"}, "junction": "In₀.₂₅Ga₀.₇₅N/In₀.₂₅Al₀.₇₅N on In₀.₃₁₂₅Ga₀.₆₈₇₅N(0001)", "substrate": "In0.3125Ga0.6875N", "face": "0001", "method": "VASP 6.6.1, with our DFT code for larger cells. Each layer is strained to the substrate's lattice and relaxed in r²SCAN+rVV10. Its band edges are HSE06's, plus the shift that spin–orbit coupling gives the valence edge in r²SCAN. A superlattice of the two, relaxed in r²SCAN, lines them up. An alloy's conduction edge is the centre of its lowest unfolded valley. For both layers, our DFT code then relaxed the small cell and several random ones of 256 atoms in r²SCAN+rVV10, under the same strain, and calculated their levels in HSE06. The random cells' mean edges take the place of the small cell's. They are lined up with that cell by the mean potential at their atoms. The two programs' energies are matched at the small cell's highest filled and lowest empty levels, and our DFT code's unfolded weights are scaled to match VASP's in the small cell. The superlattice, the spin–orbit shift and the structures that are shown are the small cell's.", "check_against_measurements": {"summary": "Against ten measured wurtzite junctions, all with GaN or ZnO as one side, changes in the barrier for holes were worse than predicting none. That comes from ScAlN on GaN, which missed a second-hand value (Jin et al., 2020, as quoted by Lonergan et al., 2026) by 0.79 eV. Our DFT code gives the same barrier within 0.01, and the cause is unchecked. Scandium was left out of these rules after that was seen. The other nine missed by 0.07 on average, where their measured barriers average only 0.11 and none is over 0.25, so they miss the bar too. Of four barriers for electrons, two came out at about half the measured value, and one at over twice it. Larger barriers are unchecked, and the gaps weren't scored.", "properties": {"barrier for electrons": {"bar": "missed, with only four measured junctions against the six needed, which were 0.18 eV off on barriers that average 0.33", "least_change_taken_as_resolved": "0.35 eV"}, "barrier for holes": {"bar": "missed, with an error in a change of 0.25 eV, or 0.09 without one junction with scandium, where predicting no change has 0.17 and the bar is half of that", "least_change_taken_as_resolved": "0.35 eV"}}, "failed": {"barrier for holes, counting one junction with scandium, which was then left out of the family": "an error in a change of 0.25 eV, against a bar of 0.09 and 0.17 for predicting no change"}}, "limits": "The atoms are at rest and the interfaces abrupt. Each layer is taken as coherent and uniform, whether or not it could be grown so. This method's gaps are mostly too small, by up to about 0.3 eV in cubic III–V compounds, 0.5 in cubic II–VI ones and 0.9 in ZnO, so it can close a narrow gap that is really open. On this polar face the layers' polarisation gives them fields. The barriers are the steps at the interfaces, without those. In both layers, the small cell lines indium up in a chain, which tends to lift and split its top valence levels. That is why the edges are from larger cells. The splitting and the structures that are shown, the superlattice's too, have the chain, and aren't the random alloy's. The random cells' standard errors are only from the scatter between them, and their edges aren't known to have converged with their size. The line-up is the mean over two cuts of the alloy's cell, of which the first is shown. The check against measurements was made without the larger cells, so it doesn't test that step.", "definition": "A barrier is the step in energy that a carrier meets in passing from the first layer into the second, as the mean of the superlattice's two interfaces. For electrons it is the second layer's conduction edge less the first's, and for holes the first layer's valence edge less the second's.", "barriers_eV": {"HSE06": {"electrons": 0.682, "holes": 0.366}, "HSE06 with spin–orbit coupling": {"electrons": 0.682, "holes": 0.366}}, "alignment_as_calculated": "of type I, with both carriers in the first layer", "fields_along_0001_in_the_superlattices_layers_MV_per_cm": [-3.8, 4.0], "first_layer": {"material": "In0.25Ga0.75N", "cell": "one special quasirandom structure of 32 atoms, and 6 random cells of 256 for its edges", "unstrained_a_by_Vegards_law_A": 3.272, "mean_strain_in_plane_percent": 0.7, "strain_along_growth_axis_percent": -0.25, "mean_tensile_stress_in_plane_GPa": 2.7, "mean_bond_lengths_A": {"Ga–N": 1.974, "In–N": 2.12}, "band_gap_eV": {"HSE06": 2.24, "HSE06 with spin–orbit coupling": 2.241}, "standard_errors_of_the_random_cells_mean_eV": {"valence_edge": 0.007, "conduction_edge": 0.003, "gap": 0.009}, "small_cells_HSE06_valleys_above_its_own_conduction_edge_eV": {"Γ": [0.0], "U": [2.68, 2.69, 2.7], "M": [3.59, 3.61, 3.62], "K": [3.9]}, "small_cells_r2SCAN_splitting_of_top_two_valence_bands_by_strain_and_its_low_symmetry_eV": 0.044, "small_cells_own_highest_level_above_the_valence_edge_eV": 0.012, "structure_before_relaxing": {"cell_A": [[6.59, 0.0, 0.0], [-3.295, 5.707, 0.0], [0.0, 0.0, 10.583]], "symbols": ["In", "N", "Ga", "N", "Ga", "N", "Ga", "N", "Ga", "N", "In", "N", "Ga", "N", "Ga", "N", "Ga", "N", "Ga", "N", "In", "N", "Ga", "N", "Ga", "N", "Ga", "N", "In", "N", "Ga", "N"], "positions_A": [[-0.0, 1.902, 1.323], [-0.0, 1.902, 3.307], [1.648, 0.951, 3.969], [1.648, 0.951, 0.661], [-0.0, 1.902, 6.615], [-0.0, 1.902, 8.599], [1.648, 0.951, 9.26], [1.648, 0.951, 5.953], [-1.648, 4.756, 1.323], [-1.648, 4.756, 3.307], [-0.0, 3.805, 3.969], [-0.0, 3.805, 0.661], [-1.648, 4.756, 6.615], [-1.648, 4.756, 8.599], [-0.0, 3.805, 9.26], [-0.0, 3.805, 5.953], [3.295, 1.902, 1.323], [3.295, 1.902, 3.307], [4.942, 0.951, 3.969], [4.942, 0.951, 0.661], [3.295, 1.902, 6.615], [3.295, 1.902, 8.599], [4.942, 0.951, 9.26], [4.942, 0.951, 5.953], [1.648, 4.756, 1.323], [1.648, 4.756, 3.307], [3.295, 3.805, 3.969], [3.295, 3.805, 0.661], [1.648, 4.756, 6.615], [1.648, 4.756, 8.599], [3.295, 3.805, 9.26], [3.295, 3.805, 5.953]]}, "structure_after_relaxing": {"cell_A": [[6.59, 0.0, 0.0], [-3.295, 5.707, 0.0], [0.0, 0.0, 10.602]], "symbols": ["In", "N", "Ga", "N", "Ga", "N", "Ga", "N", "Ga", "N", "In", "N", "Ga", "N", "Ga", "N", "Ga", "N", "Ga", "N", "In", "N", "Ga", "N", "Ga", "N", "Ga", "N", "In", "N", "Ga", "N"], "positions_A": [[0.011, 1.896, 1.275], [0.016, 1.804, 3.385], [1.63, 0.927, 3.97], [1.751, 0.895, 0.607], [-0.009, 1.876, 6.649], [-0.009, 1.886, 8.661], [1.656, 0.934, 9.269], [1.554, 0.883, 5.95], [-1.648, 4.777, 1.278], [-1.729, 4.825, 3.224], [-0.014, 3.824, 3.984], [-0.011, 3.92, 0.63], [-1.672, 4.751, 6.647], [-1.676, 4.75, 8.632], [-0.02, 3.817, 9.269], [-0.093, 3.748, 6.119], [3.286, 1.885, 1.319], [3.287, 1.893, 3.318], [4.965, 0.949, 3.928], [4.838, 0.907, 0.653], [3.299, 1.914, 6.599], [3.293, 1.914, 8.744], [4.921, 0.949, 9.319], [5.045, 1.001, 5.871], [1.644, 4.771, 1.278], [1.733, 4.812, 3.247], [3.313, 3.831, 3.874], [3.299, 3.797, 0.708], [1.689, 4.76, 6.657], [1.66, 4.751, 8.791], [3.302, 3.8, 9.351], [3.409, 3.869, 5.822]]}}, "second_layer": {"material": "In0.25Al0.75N", "cell": "one special quasirandom structure of 32 atoms, and 6 random cells of 256 for its edges", "unstrained_a_by_Vegards_law_A": 3.212, "mean_strain_in_plane_percent": 2.58, "strain_along_growth_axis_percent": -1.31, "mean_tensile_stress_in_plane_GPa": 10.0, "mean_bond_lengths_A": {"Al–N": 1.938, "In–N": 2.132}, "band_gap_eV": {"HSE06": 3.288, "HSE06 with spin–orbit coupling": 3.289}, "standard_errors_of_the_random_cells_mean_eV": {"valence_edge": 0.01, "conduction_edge": 0.006, "gap": 0.013}, "small_cells_HSE06_valleys_above_its_own_conduction_edge_eV": {"Γ": [0.0], "U": [2.07, 2.06, 2.06], "M": [2.65, 2.62, 2.68], "K": [2.77]}, "small_cells_r2SCAN_splitting_of_top_two_valence_bands_by_strain_and_its_low_symmetry_eV": 0.12, "small_cells_own_highest_level_above_the_valence_edge_eV": 0.002, "structure_before_relaxing": {"cell_A": [[6.59, 0.0, 0.0], [-3.295, 5.707, 0.0], [0.0, 0.0, 10.155]], "symbols": ["In", "N", "Al", "N", "Al", "N", "Al", "N", "Al", "N", "In", "N", "Al", "N", "Al", "N", "Al", "N", "Al", "N", "In", "N", "Al", "N", "Al", "N", "Al", "N", "In", "N", "Al", "N"], "positions_A": [[-0.0, 1.902, 1.269], [-0.0, 1.902, 3.174], [1.648, 0.951, 3.808], [1.648, 0.951, 0.635], [-0.0, 1.902, 6.347], [-0.0, 1.902, 8.251], [1.648, 0.951, 8.886], [1.648, 0.951, 5.712], [-1.648, 4.756, 1.269], [-1.648, 4.756, 3.174], [-0.0, 3.805, 3.808], [-0.0, 3.805, 0.635], [-1.648, 4.756, 6.347], [-1.648, 4.756, 8.251], [-0.0, 3.805, 8.886], [-0.0, 3.805, 5.712], [3.295, 1.902, 1.269], [3.295, 1.902, 3.174], [4.942, 0.951, 3.808], [4.942, 0.951, 0.635], [3.295, 1.902, 6.347], [3.295, 1.902, 8.251], [4.942, 0.951, 8.886], [4.942, 0.951, 5.712], [1.648, 4.756, 1.269], [1.648, 4.756, 3.174], [3.295, 3.805, 3.808], [3.295, 3.805, 0.635], [1.648, 4.756, 6.347], [1.648, 4.756, 8.251], [3.295, 3.805, 8.886], [3.295, 3.805, 5.712]]}, "structure_after_relaxing": {"cell_A": [[6.59, 0.0, 0.0], [-3.295, 5.707, 0.0], [0.0, 0.0, 10.177]], "symbols": ["In", "N", "Al", "N", "Al", "N", "Al", "N", "Al", "N", "In", "N", "Al", "N", "Al", "N", "Al", "N", "Al", "N", "In", "N", "Al", "N", "Al", "N", "Al", "N", "In", "N", "Al", "N"], "positions_A": [[0.015, 1.894, 1.173], [0.017, 1.763, 3.287], [1.62, 0.92, 3.794], [1.786, 0.874, 0.588], [-0.009, 1.87, 6.38], [-0.011, 1.877, 8.349], [1.662, 0.93, 8.888], [1.524, 0.861, 5.729], [-1.649, 4.784, 1.202], [-1.76, 4.851, 3.087], [-0.021, 3.824, 3.786], [-0.016, 3.959, 0.616], [-1.673, 4.751, 6.378], [-1.686, 4.752, 8.312], [-0.024, 3.824, 8.881], [-0.128, 3.726, 5.944], [3.286, 1.877, 1.245], [3.284, 1.893, 3.198], [4.971, 0.947, 3.745], [4.804, 0.891, 0.642], [3.301, 1.919, 6.296], [3.294, 1.916, 8.454], [4.913, 0.943, 8.946], [5.082, 1.022, 5.631], [1.641, 4.777, 1.196], [1.763, 4.832, 3.117], [3.318, 3.842, 3.675], [3.302, 3.796, 0.703], [1.696, 4.757, 6.36], [1.661, 4.75, 8.507], [3.299, 3.799, 8.979], [3.456, 3.895, 5.567]]}}, "superlattice_before_relaxing": {"cell_A": [[6.59, 0.0, 0.0], [-3.295, 5.707, 0.0], [0.0, 0.0, 31.168]], "symbols": ["In", "N", "Ga", "N", "Ga", "N", "Ga", "N", "Ga", "N", "In", "N", "Ga", "N", "Ga", "N", "Ga", "N", "Ga", "N", "In", "N", "Ga", "N", "Ga", "N", "Ga", "N", "In", "N", "Ga", "N", "In", "N", "Ga", "N", "Ga", "N", "In", "N", "Ga", "N", "Ga", "N", "Ga", "N", "Ga", "N", "In", "N", "Al", "N", "Al", "N", "Al", "N", "Al", "N", "In", "N", "Al", "N", "Al", "N", "Al", "N", "Al", "N", "In", "N", "Al", "N", "Al", "N", "Al", "N", "In", "N", "Al", "N", "In", "N", "Al", "N", "Al", "N", "In", "N", "Al", "N", "Al", "N", "Al", "N", "Al", "N"], "positions_A": [[0.011, 1.896, 1.275], [0.016, 1.804, 3.385], [1.63, 0.927, 3.97], [1.751, 0.895, 0.607], [-0.009, 1.876, 6.649], [-0.009, 1.886, 8.661], [1.656, 0.934, 9.269], [1.554, 0.883, 5.95], [-1.648, 4.777, 1.278], [-1.729, 4.825, 3.224], [-0.014, 3.824, 3.984], [-0.011, 3.92, 0.63], [-1.672, 4.751, 6.647], [-1.676, 4.75, 8.632], [-0.02, 3.817, 9.269], [-0.093, 3.748, 6.119], [3.286, 1.885, 1.319], [3.287, 1.893, 3.318], [4.965, 0.949, 3.928], [4.838, 0.907, 0.653], [3.299, 1.914, 6.599], [3.293, 1.914, 8.744], [4.921, 0.949, 9.319], [5.045, 1.001, 5.871], [1.644, 4.771, 1.278], [1.733, 4.812, 3.247], [3.313, 3.831, 3.874], [3.299, 3.797, 0.708], [1.689, 4.76, 6.657], [1.66, 4.751, 8.791], [3.302, 3.8, 9.351], [3.409, 3.869, 5.822], [0.011, 1.896, 11.877], [0.016, 1.804, 13.987], [1.63, 0.927, 14.572], [1.751, 0.895, 11.209], [-1.648, 4.777, 11.88], [-1.729, 4.825, 13.826], [-0.014, 3.824, 14.586], [-0.011, 3.92, 11.232], [3.286, 1.885, 11.921], [3.287, 1.893, 13.92], [4.965, 0.949, 14.53], [4.838, 0.907, 11.255], [1.644, 4.771, 11.88], [1.733, 4.812, 13.849], [3.313, 3.831, 14.476], [3.299, 3.797, 11.31], [0.015, 1.894, 17.076], [0.017, 1.763, 19.19], [1.62, 0.92, 19.697], [1.786, 0.874, 16.491], [-0.009, 1.87, 22.283], [-0.011, 1.877, 24.252], [1.662, 0.93, 24.791], [1.524, 0.861, 21.632], [-1.649, 4.784, 17.104], [-1.76, 4.851, 18.99], [-0.021, 3.824, 19.689], [-0.016, 3.959, 16.519], [-1.673, 4.751, 22.281], [-1.686, 4.752, 24.215], [-0.024, 3.824, 24.784], [-0.128, 3.726, 21.847], [3.286, 1.877, 17.148], [3.284, 1.893, 19.101], [4.971, 0.947, 19.648], [4.804, 0.891, 16.545], [3.301, 1.919, 22.199], [3.294, 1.916, 24.357], [4.913, 0.943, 24.849], [5.082, 1.022, 21.534], [1.641, 4.777, 17.099], [1.763, 4.832, 19.02], [3.318, 3.842, 19.578], [3.302, 3.796, 16.606], [1.696, 4.757, 22.263], [1.661, 4.75, 24.41], [3.299, 3.799, 24.882], [3.456, 3.895, 21.469], [0.015, 1.894, 27.253], [0.017, 1.763, 29.367], [1.62, 0.92, 29.874], [1.786, 0.874, 26.668], [-1.649, 4.784, 27.282], [-1.76, 4.851, 29.167], [-0.021, 3.824, 29.866], [-0.016, 3.959, 26.696], [3.286, 1.877, 27.325], [3.284, 1.893, 29.278], [4.971, 0.947, 29.825], [4.804, 0.891, 26.722], [1.641, 4.777, 27.276], [1.763, 4.832, 29.197], [3.318, 3.842, 29.755], [3.302, 3.796, 26.783]]}, "superlattice_after_relaxing": {"cell_A": [[6.59, 0.0, 0.0], [-3.295, 5.707, 0.0], [0.0, 0.0, 31.168]], "symbols": ["In", "N", "Ga", "N", "Ga", "N", "Ga", "N", "Ga", "N", "In", "N", "Ga", "N", "Ga", "N", "Ga", "N", "Ga", "N", "In", "N", "Ga", "N", "Ga", "N", "Ga", "N", "In", "N", "Ga", "N", "In", "N", "Ga", "N", "Ga", "N", "In", "N", "Ga", "N", "Ga", "N", "Ga", "N", "Ga", "N", "In", "N", "Al", "N", "Al", "N", "Al", "N", "Al", "N", "In", "N", "Al", "N", "Al", "N", "Al", "N", "Al", "N", "In", "N", "Al", "N", "Al", "N", "Al", "N", "In", "N", "Al", "N", "In", "N", "Al", "N", "Al", "N", "In", "N", "Al", "N", "Al", "N", "Al", "N", "Al", "N"], "positions_A": [[0.003, 1.831, 1.233], [0.014, 1.79, 3.362], [1.628, 0.93, 3.953], [1.778, 0.873, 0.569], [-0.008, 1.882, 6.625], [-0.007, 1.891, 8.651], [1.65, 0.937, 9.261], [1.553, 0.885, 5.941], [-1.672, 4.773, 1.287], [-1.751, 4.829, 3.233], [-0.014, 3.818, 3.919], [0.001, 3.908, 0.836], [-1.666, 4.751, 6.624], [-1.668, 4.754, 8.623], [-0.018, 3.814, 9.261], [-0.096, 3.747, 6.08], [3.292, 1.881, 1.277], [3.292, 1.897, 3.299], [4.968, 0.954, 3.925], [4.813, 0.87, 0.574], [3.295, 1.909, 6.594], [3.292, 1.912, 8.746], [4.928, 0.952, 9.3], [5.042, 1.005, 5.872], [1.672, 4.768, 1.304], [1.756, 4.82, 3.267], [3.315, 3.825, 3.887], [3.292, 3.791, 0.597], [1.675, 4.757, 6.632], [1.655, 4.754, 8.78], [3.303, 3.806, 9.318], [3.407, 3.864, 5.836], [0.004, 1.893, 11.912], [0.002, 1.802, 14.067], [1.689, 0.933, 14.521], [1.74, 0.898, 11.217], [-1.66, 4.771, 11.866], [-1.752, 4.817, 13.826], [0.005, 3.871, 14.538], [-0.011, 3.913, 11.242], [3.291, 1.898, 11.874], [3.296, 1.917, 13.864], [4.907, 0.93, 14.524], [4.847, 0.911, 11.243], [1.654, 4.771, 11.848], [1.756, 4.816, 13.816], [3.295, 3.817, 14.512], [3.301, 3.803, 11.278], [0.016, 1.858, 17.048], [0.021, 1.764, 19.171], [1.619, 0.929, 19.7], [1.816, 0.869, 16.469], [-0.008, 1.88, 22.291], [-0.011, 1.883, 24.254], [1.653, 0.932, 24.816], [1.525, 0.868, 21.629], [-1.652, 4.789, 17.12], [-1.774, 4.862, 18.996], [-0.016, 3.829, 19.664], [0.01, 3.969, 16.689], [-1.668, 4.756, 22.288], [-1.682, 4.756, 24.218], [-0.027, 3.822, 24.81], [-0.129, 3.731, 21.827], [3.298, 1.883, 17.128], [3.296, 1.904, 19.083], [4.984, 0.96, 19.665], [4.793, 0.867, 16.486], [3.298, 1.919, 22.224], [3.289, 1.915, 24.374], [4.917, 0.947, 24.863], [5.082, 1.03, 21.543], [1.668, 4.784, 17.143], [1.789, 4.848, 19.041], [3.326, 3.848, 19.611], [3.3, 3.802, 16.534], [1.688, 4.761, 22.274], [1.656, 4.753, 24.417], [3.299, 3.804, 24.887], [3.454, 3.894, 21.49], [0.0, 1.89, 27.325], [-0.004, 1.756, 29.462], [1.671, 0.926, 29.858], [1.77, 0.874, 26.696], [-1.666, 4.775, 27.311], [-1.788, 4.834, 29.2], [-0.002, 3.864, 29.874], [-0.023, 3.952, 26.72], [3.287, 1.889, 27.321], [3.287, 1.907, 29.247], [4.91, 0.922, 29.854], [4.807, 0.893, 26.728], [1.648, 4.775, 27.282], [1.776, 4.83, 29.184], [3.287, 3.818, 29.819], [3.3, 3.8, 26.773]]}, "run_times": ["r²SCAN+rVV10 relaxation of the 32-atom cell in our DFT code, 2 runs (32 atoms): 18 to 19 s each on 16 vCPUs (Intel Xeon).", "HSE06 levels of the 32-atom cell in our DFT code, 2 runs (32 atoms): 37 to 78 s each on 16 vCPUs (Intel Xeon).", "r²SCAN+rVV10 relaxation of a random cell of 256 atoms in our DFT code, 12 runs (256 atoms): 114 to 391 s each on 32 vCPUs (AMD EPYC, Intel Xeon).", "HSE06 levels of a random cell of 256 atoms in our DFT code, 12 runs (256 atoms): 89 to 393 s each on 32 vCPUs (AMD EPYC, Intel Xeon)."]}